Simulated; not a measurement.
{"formula": "FeNi8Si2", "space_group": "Immm", "property": "magnetocrystalline anisotropy and orbital moments", "method": {"name": "r²SCAN with spin–orbit coupling, in the projected form, by second variation, summed by tetrahedra", "program": "dft", "known_error": "On 20 ferromagnetic metals in our tests, given their measured structures and orders, it had the measured easy direction for 16 and the anisotropy constant within a factor of two for 10, but another order can reverse its sign. r²SCAN has no unique form for spins that can tilt. On 60 random magnets with small cells, in the DFT code but with smearing, older PAW data and coarser k-meshes, the spin–orbit part in its multicollinear form, which we trust less, differed from the projected form's by a median of 21%, and had the other sign for 6. In the projected form, second variation came within 10% of self-consistent runs for 56 of the 58 of those that had both."}, "notes": ["The anisotropy is for 0 K, and includes the dipolar energy. We haven't tested the orbital moments against measurements.", "An element's sites are numbered as they come in the structure.", "The remaining notes are on the crystal's structure and ground state.", "r²SCAN puts the magnetic metals Cr, Fe and Co too low in energy beside many of their compounds, so one that has been made can seem unstable, most of all where that element is among its competing phases.", "r²SCAN can give a metal moments that are too large, or that the real one lacks, and can choose the wrong order."], "values": {"anisotropy_constant_MJ_per_m3": 0.02, "anisotropy_energy_meV_per_magnetic_atom": 0.015, "easy_axis": "b", "hard_axis": "c", "direction_is_clear_of_the_k_point_error": false, "orbital_moments_μB": {"spins along b": {"Fe": 0.049, "Ni1": 0.019, "Ni2": 0.029, "Ni3": 0.007}, "spins along a": {"Fe": 0.051, "Ni1": 0.015, "Ni2": 0.033, "Ni3": 0.006}}}, "structure": {"cell": {"a": 3.639, "b": 6.256, "c": 10.575}, "sites": [["Fe", "2a", 0, 0, 0], ["Ni", "4h", 0, 0.1995, 0.5], ["Ni", "4j", 0.5, 0, 0.1481], ["Ni", "8l", 0, 0.2796, 0.1615], ["Si", "4i", 0, 0, 0.3094]], "relaxed_in": "r²SCAN", "starting_structure": "a calculated one from the Alexandria database"}, "ground_state": {"method": "r²SCAN", "program": "dft", "energy_above_hull_meV_per_atom": 56, "magnetic_order": "antiferromagnetic"}, "notes_on_the_results": {"notes": ["In the calculated order, spins are parallel out to 6.26 Å, and opposed in all of the Fe–Fe pairs at 6.41 Å and in none at 7.24 Å. The real crystal's pattern can be another.", "Spin–orbit coupling is added to the collinear state by second variation. In r²SCAN the spin moments within atomic spheres are Fe ±3.16, Ni1 ±0.35, Ni2 ±0.49, Ni3 ±0.14 μB. The magnetic atoms are taken to be those of Fe.", "The easiest direction comes out as b. Spins along a cost 0.0151 meV per magnetic atom more, and along c, the hardest, 0.3522. The barrier between the first two is K = 0.020 MJ/m³, to within about 0.018 from the k-points and how they are summed. K is too near its error, so which direction is easier isn't settled.", "In meV per magnetic atom, the energy along a less that along b is made of +0.053 from spin–orbit coupling in second variation with smearing, +0.019 from removing the smearing and −0.057 from the dipolar fields between the atoms (without a sample's shape). Half the change in each element's spin–orbit energy is Fe −0.017, Ni +0.066, Si +0.001. That splits what two elements cause together equally between them, and would add up to the first part if second order were exact.", "Orbital moments are means over a site's atoms, projected on orthogonalised (Löwdin) atomic orbitals, in second variation, and positive where parallel to the atom's spin.", "The dipolar part is summed over the spin density of the run without spin–orbit coupling. It leaves out each atom's field on itself, taking an atom to be all the points that lie nearest to it. With touching spheres as the atoms, it would be −0.056 meV per magnetic atom, in place of −0.057.", "In its projected form, r²SCAN sees the spin density only along the direction that is being tested, so a tilt of the spins away from that direction has no exchange field.", "The finest k-mesh has 1,296 points. The directions' energies are summed on it by tetrahedra, which have no smearing but converge more slowly with the k-mesh. The density, the spin and orbital moments and the elements' shares have a Gaussian smearing of 0.1 eV. The PAW data and the cutoff, of 561 eV, are the defaults of the DFT code."]}, "run_times": {"this_property": ["r²SCAN single point (22 atoms, 162 k-points, spin-polarised): 21 s on 8 vCPUs (Intel Xeon).", "NumPy and SciPy, dipolar sum over the spin density: 6 s on 8 vCPUs (Intel Xeon).", "r²SCAN single point with force-theorem magnetic anisotropy, continued from the converged state (22 atoms, 162 k-points, 1,296-point k-mesh for the non-self-consistent bands, spin-polarised): 7.0 min on 8 vCPUs (Intel Xeon).", "Together these used 60 vCPU-minutes."]}}